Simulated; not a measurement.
{"formula": "Cs5PaF9", "space_group": "Cmc2_1", "property": "orbital make-up of the electronic states", "method": {"name": "r²SCAN, with Löwdin's projections of the states", "program": "our DFT code", "known_error": "In our tests on 61 crystals, our DFT code and VASP agreed within 0.05 eV on a centre and 1 point on a share nine times in ten, but another choice of orbitals often changes a share by 10 to 60% of itself, and typically moves a centre by 0.1 eV, or by 0.3 for an early metal's d and 0.7 for a metal's p."}, "notes": ["Our DFT code projects the states on free atoms' orbitals, made orthogonal by Löwdin's method, and our own script averages over energy, so counts and shares are approximate.", "A shell's centre is the mean energy of the middle 80% of its filled states, over all its element's atoms, and its marks are the means around their 10% and 90% points. Its count includes its share of the bonds, so a formally empty shell has one too.", "What a shell has below the lowest energy that is counted, as in the 2s bands of N, O and F, is left out, so its count can be short.", "Energies are from the valence-band top, and states are counted down to −12 eV, or −17 for Cs 5p. A shell may have gaps between its marks, so its centre is a mean and needn't be a level. Weight in a distant band can pull a mark far out, and the centre too.", "In reality the 5f states of Pa are much changed by spin–orbit coupling and by correlation, which are left out, so their figures are only a rough guide.", "The shares of the highest filled and the lowest empty state are means over any states that are degenerate with them. Those within 0.3 eV can differ, since a flatter band nearby can outweigh that state.", "The rest of the states lies in shells that aren't named, such as most elements' outer s, or in no orbital, as between the atoms. Most metals' empty p shells aren't projected on, so their neighbours' counts and shares take in part of that weight.", "The empty d shell of Cs isn't projected on, so the other atoms' shares take in part of that weight.", "The d shell of Pa is wide enough to take in part of the neighbours' states, so its weight in the filled states can be too high.", "These states are calculated without spin–orbit coupling, which would split Cs 5p.", "The remaining notes are on the crystal's structure and ground state.", "Few compounds of Pa have been made, so a missing competing phase is likelier than usual.", "A partly filled 5f shell has several states in r²SCAN, and a calculation can end in one that is up to 0.1 eV per atom above the lowest, with another gap and another ranking of the magnetic orders.", "r²SCAN puts the filled 5f levels of protactinium too high and the empty ones too low, so the real gap may be much wider than r²SCAN's, as it was by 1.5 to 2 eV in our tests of three dioxides.", "With spin–orbit coupling a gap in r²SCAN is usually too narrow, so it needn't be nearer the real one than the gap without.", "r²SCAN can choose the wrong magnetic order, or give one to a crystal that really has none."], "caution": "The crystal's structure or ground state is in some doubt; see the notes after the results.", "structure": {"cell": {"a": 8.606, "b": 13.966, "c": 11.484}, "sites": [["Cs", "4a", 0, 0.0775, 0], ["Cs", "8b", 0.2423, 0.3939, 0.19], ["Cs", "8b", 0.2494, 0.3617, 0.8424], ["Pa", "4a", 0, 0.3352, 0.5341], ["F", "4a", 0, 0.0171, 0.2528], ["F", "4a", 0, 0.1633, 0.5143], ["F", "4a", 0, 0.2574, 0.7205], ["F", "4a", 0, 0.2968, 0.3412], ["F", "4a", 0, 0.4468, 0.678], ["F", "8b", 0.1642, 0.4536, 0.4595], ["F", "8b", 0.2475, 0.2129, 0.0593]], "relaxed_in": "r²SCAN", "starting_structure": "a guess, made by putting other elements into another crystal's structure, and relaxing or resizing it with learned potentials"}, "values": {"filled_shells": {"Cs 5p": {"electrons_per_atom": 5.9, "centre_eV": -10.03, "lower_mark_eV": -10.6, "upper_mark_eV": -9.0}, "Pa 6d": {"electrons_per_atom": 1.2, "centre_eV": -7.07, "lower_mark_eV": -8.9, "upper_mark_eV": -6.7}, "Pa 5f": {"electrons_per_atom": 1.6, "centre_eV": -2.43, "lower_mark_eV": -6.5, "upper_mark_eV": 0.0}, "F 2p": {"electrons_per_atom": 5.7, "centre_eV": -5.98, "lower_mark_eV": -7.2, "upper_mark_eV": -5.1}}, "shares_within_0.3_eV_of_the_valence_band_top_percent": {"Pa 5f": 95, "F 2p": 4, "the rest": 1}, "shares_within_0.3_eV_of_the_conduction_band_bottom_percent": {"Pa 5f": 91, "F 2p": 5, "Pa 6d": 1, "the rest": 2}, "shares_of_the_highest_filled_state_percent": {"Pa 5f": 95, "F 2p": 4, "the rest": 1}, "shares_of_the_lowest_empty_state_percent": {"Pa 5f": 93, "F 2p": 4, "Pa 6d": 1, "the rest": 2}, "other_spins_edge_below_the_valence_band_top_eV": 4.88, "other_spins_edge_above_the_conduction_band_bottom_eV": 0.48, "top_and_bottom_have_opposite_spins": false}, "ground_state": {"method": "r²SCAN", "program": "our DFT code", "energy_above_hull_meV_per_atom": 0, "magnetic_order": "ferromagnetic", "kind_of_order_is_decided_in_this_method": false}, "notes_on_the_results": {"notes": ["The highest energy at which Cs 5p holds most of the states is −9.49 eV, and the next band begins 2.05 eV above that.", "The remaining notes are on the crystal's structure and ground state.", "The ground state's moments on protactinium are the spins alone, without the orbital moments that spin–orbit coupling brings. The real moments on protactinium, and their order, may be quite different, or they may vanish.", "The magnetic order is undecided, since the lowest states are too close to rank with confidence. The spins lie 7.4 Å or more apart and hardly couple, so they would be paramagnetic at all but the lowest temperatures."]}, "run_times": {"this_property": ["Our DFT code, r²SCAN single point with density of states (30 atoms, 48 k-points, 320-point k-mesh for the density of states, spin-polarised): 9.0 min on 16 vCPUs (Intel Xeon)."]}}